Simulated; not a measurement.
{"formula": "EuSn3", "space_group": "Pm-3m", "property": "optical response and colour of a metal", "method": {"name": "r²SCAN", "program": "dft", "known_error": "In our tests on 21 metals, its reflectance near 633 nm missed the measured one by 4 percentage points in the median, but by 19 to 28 in copper, TiN and AuAl₂, and in an earlier test by 38 in VN."}, "notes": ["The spectrum is that of independent particles, without local fields or spin–orbit coupling. The free electrons' damping isn't calculated, but taken as 0.1 eV. The transitions between bands are smeared by 0.1 eV, and their lifetimes, which would smooth peaks and dips, are left out.", "A reflectance is a flat surface's at normal incidence, and the colour is that of its mirror reflection in daylight. They and ε are means over polarisations. The film is free-standing and has that mean ε, and the sunlight is AM1.5G. The sphere is far smaller than the wavelength, and a value for a range is a mean over photon energy.", "The lowest plasmon is taken as the first energy at which ε₁ rises through zero with an ε₂ under 2, or under 5 if that zero is sharp. The strongest peak of energy loss can lie far higher. Over 8 eV ε₁ often grazes zero, so the plasmon can be many eV wide, and another zero could have counted. Its energy hasn't been tested against measurement.", "The remaining notes are on the crystal's structure and ground state.", "r²SCAN puts Eu's filled 4f levels too high, which narrows the gap of a compound of divalent Eu or closes it, and its volume can be 5% too small.", "r²SCAN can choose the wrong magnetic order in a metal."], "caution": "Some of these results are doubtful; see the notes after them.", "structure": {"cell": {"a": 4.756}, "sites": [["Eu", "1a", 0, 0, 0], ["Sn", "3c", 0, 0.5, 0.5]], "relaxed_in": "r²SCAN", "starting_structure": "a calculated one from the Materials Project"}, "values": {"unscreened_plasma_energy_of_free_electrons_eV": 4.41, "least_unscreened_plasma_energy_over_polarisations_eV": 4.18, "lowest_plasmon_eV": 13.79, "interband_onset_eV": null, "reflectance_percent": {"450 nm": 75, "550 nm": 79, "633 nm": 77, "650 nm": 77}, "permittivity_at_633_nm": {"ε1": -24, "ε2": 26}, "interband_ε2": {"0.5 eV": 143, "0.75 eV": 103, "1 eV": 80, "1.25 eV": 57, "1.5 eV": 43, "2 eV": 25, "3 eV": 8.9, "5 eV": 5.4}, "plasmonic_quality_−ε1/ε2_at_633_nm": 0.94, "colour_CIELAB": {"L*": 91, "a*": -2, "b*": 2, "C*": 3}, "sunlight_absorbed_by_an_opaque_piece_percent": 22, "daylight_through_a_10_nm_film_percent": 16, "absorption_of_a_small_sphere_in_water_um2_per_um3": {"400 to 700 nm": 10, "700 to 1350 nm": 2.2}, "mean_interband_ε2_from_800_to_2500_nm": 80}, "ground_state": {"method": "r²SCAN", "program": "dft", "energy_above_hull_meV_per_atom": 0, "magnetic_order": "antiferromagnetic"}, "notes_on_the_results": {"notes": ["The free electrons' plasma energy is 4.41 eV (4.5 along a, 4.5 along b and 4.2 along c). With the transitions between bands, the lowest plasmon lies at 13.79 eV, where the mean ε₁ rises through zero and ε₂, with the free electrons' part, is 0.23.", "The mean ε₂ of the transitions between bands is already over 1 at 0.3 eV, the lowest energy that is looked at, so no onset is given. A clear window, in which it stays under 1 just above the plasmon, is looked for only where the plasmon lies under 5 eV.", "The absorption of a small sphere of it in water has no strong, clear peak between 0.5 and 5 eV, but rises to 98 μm² per μm³ by 5 eV. The sphere's plasmon needs ε₁ near −3.5 and a small ε₂.", "These are the figures of the magnetic order that is given, and can change much with that order. The plasma energy and colour can be far off if the moments are false. Its magnetic order, with its orbitals, has less symmetry than the structure, and so adds to any difference between polarisations. Domains, or warmth, would average that part out. r²SCAN misplaces the f levels of Eu, so the transitions from or to them are unreliable.", "The remaining notes are on the crystal's structure and ground state.", "Learned potentials relaxed some other structures of this formula and put them higher, and DFT didn't calculate them, so one may still be lower."]}, "run_times": {"this_property": ["r²SCAN single point with independent-particle optics (8 atoms, 432 k-points, 84 empty bands, spin-polarised): 39 min on 4 vCPUs (AMD EPYC)."]}}